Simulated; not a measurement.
{"formula": "Sr4GeAs4", "space_group": "P4_2/nmc", "property": "effective masses", "method": {"name": "r²SCAN+rVV10 without spin–orbit coupling or phonons, as the bare bands' conductivity masses, averaged over each edge's carriers at 300 K", "program": "The DFT code and BoltzTraP2 26.3.1"}, "notes": ["A carrier's mass is the harmonic mean over directions.", "The distance to the next band is the least at one k-point, among the states within 0.1 eV of the edge.", "Spin–orbit coupling splits a degenerate valence top, and can make the holes' density-of-states mass lighter."], "caution": "Some of these results are doubtful; see the notes after them.", "values": {"electron_mass_mₑ": 0.6, "electron_masses_by_direction_mₑ": {"in the ab plane": 0.45, "along c": 1.7}, "electron_density_of_states_mass_mₑ": 0.73, "effective_density_of_conduction_states_at_300_K_per_cm3": 1.6e+19, "conduction_bottom_at": "Γ", "distance_to_the_next_conduction_band_eV": 0.43, "hole_mass_mₑ": 0.86, "hole_masses_by_direction_mₑ": {"in the ab plane": 0.65, "along c": 2.5}, "hole_density_of_states_mass_mₑ": 1.8, "effective_density_of_valence_states_at_300_K_per_cm3": 5.9e+19, "valence_top_at": "Γ", "distance_to_the_next_valence_band_eV": 0.0}, "structure": {"origin_choice": 2, "cell": {"a": 8.935, "c": 6.543}, "sites": [["Sr", "8g", 0.25, 0.017, 0.5634], ["Ge", "2a", 0.75, 0.25, 0.75], ["As", "8g", 0.25, 0.5196, 0.043]], "relaxed_in": "r²SCAN+rVV10", "starting_structure": "a calculated one from the Alexandria database"}, "ground_state": {"method": "r²SCAN+rVV10", "program": "dft", "energy_above_hull_meV_per_atom": 30, "magnetic_order": "none"}, "notes_on_the_results": {"notes": ["Two bands meet at the valence top, to within 5 meV.", "The gap of these bands, 0.33 eV, is well under HSE06's with spin–orbit coupling, 0.59, so their edges may be other states than the real ones, or have other shapes.", "The remaining notes are on the crystal's structure and ground state.", "The crystal lies 30 meV per atom above another structure of this formula, one from the Materials Project in space group P-43n.", "In r²SCAN+rVV10, a gap as narrow as this crystal's is often half the real one, or less."], "on_the_method": {"known_error": "These bands' gap is far from HSE06's, which our tests don't cover, and a light band's mass can then be off by a factor of two or more."}}, "run_times": {"this_property": ["r²SCAN+rVV10 single point with band energies, 6 runs (18 atoms, 54 k-points): from 13 s (bands at 24 k-points) to 37 s (bands at 320 k-points) on 16 vCPUs (AMD EPYC), summing to 2.6 min.", "BoltzTraP2, band interpolation and Boltzmann transport (18 atoms, 6 bands, 351 irreducible k-points): 10 s on 4 vCPUs (AMD EPYC).", "Together these used 43 vCPU-minutes."]}}